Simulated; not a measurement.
{"property": "adsorption energy", "adsorbate": "SiH2(NEt2)2", "adsorbate_name": "bis(diethylamino)silane", "adsorbate_formula": "C8H22N2Si", "surface": "W(110), with half a layer of O in threefold hollows (2×1)", "series": ["Adsorption of the disubstituted silanes, SiH2X2, on W(110), with half a layer of O in threefold hollows (2×1), changing the group X", "Adsorption of SiH2(NEt2)2 on metals with adsorbed O, changing the metal, with its usual cover of O"], "definition": "The energy of the slab with one adsorbate, less those of the relaxed clean slab and the free adsorbate, so that a negative one means binding. It has no zero-point, thermal or spin–orbit term.", "method": "Plane-wave PAW DFT, with a dipole correction and Gaussian smearing of 0.2 eV, extrapolated to none. r²SCAN+rVV10 relaxed the slabs at a cutoff of 570 eV with a shifted 2×2 mesh, and their energies are single points with a shifted 3×3 mesh. rev-vdW-DF2 and vdW-DF2 each relaxed the lowest structure and its references again, with no search of its own (so a looser form may be lower in it) and with the slab scaled to its own lattice, at 510 eV (570 for vdW-DF2). The free adsorbate is in a box, at Γ with 0.01 eV of smearing, relaxed from a conformer that the learned potential OrbMol chose. The DFT code's cutoffs are the middle of a smooth edge, and its single points have its search for lower electronic states. The slab's runs have no spin.", "slab": "The slab was cut from the bulk crystal, with 4 atomic layers. The lowest 2 are held at the bulk's places. Its pattern was then repeated in a wider cell. Its cell has 96 W and 12 O, and one adsorbate on one side, which is 0.59 per nm².", "search": "The learned potential PET-MAD with D3 and another learned potential proposed poses from 240 starts and 48 further moves. DFT took a few steps in 13 trials, and went on to relax 4. The search was for the whole molecule, and didn't look for its reactions, whose products may lie much lower. Starts were put in contact, so a barrier may lie between the gas and a structure here.", "known_errors": "This sort of face wasn't checked against measurements. On others r²SCAN+rVV10 mostly bound small adsorbates too strongly, with mean errors of 23% for atoms, radicals and CO on bare metals, 31% for other molecules there and 41% on bare conducting compounds. Against the RPA on its own structures, on Cu, Ru, Mo and TiN, r²SCAN+rVV10 bound molecules more strongly by 0.42 eV on average (44%, in 38 cases), and atoms and radicals by 0.45 eV (12%, in 17). rev-vdW-DF2 did so by 21% and 13%. In 70 random cases, two searches that were at least as thorough as this one differed by over 0.05 eV in five (by up to 1.2 eV, or about 50%), and in a sixth only one of them found a minimum with the molecule whole. So a lower structure is missed in a few per cent or more. In 25 cases, 1.3 to 2 times the area moved the energy by 0.02 eV on average (1%), and 0.19 at most. On ten metallic faces two more held layers moved CO's and O's energies by 0.06 eV on average (2%), and by 0.13 at most.", "adsorption_energy_eV": {"r²SCAN+rVV10": -1.8, "rev-vdW-DF2": -1.48, "vdW-DF2": -0.47}, "agreement": "The 3 functionals agree on the sign. They span 1.33 eV, or 74% of r²SCAN+rVV10's value.", "lower_product_from_another_start": {"about": "So in r²SCAN+rVV10 the whole adsorbate is at best metastable. The barrier to this wasn't calculated and may be high, and other products may lie lower.", "binding": "It is split into C8H21N2Si (bonded to the surface's W) and H (bonded to the surface's W). Within the adsorbate 1 Si–H bond opened. Within the slab 2 W–O bonds opened and 2 W–O bonds formed.", "energy_from_the_same_zero_eV": {"r²SCAN+rVV10": -2.27, "rev-vdW-DF2": -1.93, "vdW-DF2": -0.71}}, "log10_of_the_desorption_rate_per_s": {"about": "Only an estimate, which takes the binding energy for the barrier. Its prefactor of 1e16 per second is assumed, and could be off by two or three powers of ten. Each 0.1 eV of error in the energy is about another, and r²SCAN+rVV10 mostly binds too strongly, so the true rate is probably higher, and may lie outside the range. A reaction may come first.", "150 °C": {"r²SCAN+rVV10": -5, "range_over_the_functionals": [-5, 10]}, "300 °C": {"r²SCAN+rVV10": 0, "range_over_the_functionals": [0, 12]}}, "in_r²SCAN+rVV10": {"geometry": {"about": "A bond here is a distance within 0.4 Å of the sum of two covalent radii, or 0.3 Å with H.", "binding": "Its Si is bonded to 2 W of the surface; 2 of its H are each bonded to 1 W of the surface.", "bonds_to_the_surface": {"adsorbate Si (which had bonds to 2 H and 2 N) to surface W (which had 1 O among its neighbours)": {"ang": [2.57, 2.67], "bond_index_ICOBI": [0.37, 0.32]}, "adsorbate H (which had bonds to 1 Si) to surface W (which had 1 O among its neighbours)": {"ang": [1.85, 1.86], "bond_index_ICOBI": [0.3, 0.29]}}, "height_of_its_lowest_Si_over_the_outermost_O_ang": 1.16, "its_most_changed_bonds_free_and_adsorbed_ang": {"Si–H": [[1.491, 1.726], [1.489, 1.702]], "Si–N": [[1.711, 1.754], [1.713, 1.713]], "C–N": [[1.455, 1.482], [1.458, 1.476], [1.457, 1.467], [1.455, 1.464]]}, "largest_move_in_the_slab_but_for_H_ang": {"O": 0.27}, "shortest_distance_to_its_periodic_images_ang": 6.19}, "parts_of_the_energy_eV": {"straining_the_slab": 0.65, "straining_the_adsorbate": 1.54, "between_its_periodic_images_without_the_slab": 0.0, "joining_the_two_in_those_shapes": -3.99}, "rVV10's_term_within_the_whole_eV": -1.01, "bader_charges_e": {"net_on_the_adsorbate's_atoms": -0.11, "at_its_closest_bonds_before_and_after": {"adsorbate H (which had bonds to 1 Si)": [-0.71, -0.56], "adsorbate Si (which had bonds to 2 H and 2 N)": [3.02, 2.39], "surface W (which had 1 O among its neighbours)": [0.39, 0.46]}}, "dipole_of_the_free_adsorbate_debye": 1.08, "work_function_clean_and_covered_eV": [5.13, 4.29], "d_band_centre_of_the_clean_site_from_the_fermi_level_eV": {"W": -0.18}, "other_relaxed_structures": [{"binding": "Its Si is bonded to 2 W of the surface; 2 of its H are each bonded to 1 W of the surface.", "closest_bonds": ["adsorbate Si (which had bonds to 2 H and 2 N) to surface W (which had 1 O among its neighbours), 2.60 Å", "adsorbate H (which had bonds to 1 Si) to surface W (which had 1 O among its neighbours), 1.83 Å"], "energy_from_the_same_zero_eV": -1.75}, {"binding": "1 of its H is bonded to 1 W of the surface.", "closest_bonds": ["adsorbate H (which had bonds to 1 Si) to surface W (which had 1 O among its neighbours), 1.93 Å"], "energy_from_the_same_zero_eV": -1.38}], "structure": {"about": "In Å, from the slab's nearest atom, with z along the outward normal.", "cell_ang": [[13.78, 0.0, 0.0], [-3.989, 12.308, 0.0], [0.0, 0.0, 32.0]], "adsorbate": ["Si -1.08 0.70 2.23", "H 0.11 -0.43 1.79", "H -2.40 1.71 1.76", "C -0.91 -1.65 4.81", "C -1.45 -1.81 3.39", "N -2.09 -0.62 2.81", "C -3.28 -0.19 3.58", "C -4.23 -1.30 3.99", "H -0.06 -0.98 4.83", "H -1.67 -1.27 5.50", "H -0.59 -2.63 5.17", "H -0.62 -2.11 2.74", "H -2.17 -2.63 3.35", "H -2.94 0.35 4.48", "H -3.83 0.54 2.98", "H -3.81 -1.93 4.78", "H -4.48 -1.94 3.14", "H -5.15 -0.86 4.37", "C 1.00 1.34 5.53", "C 0.94 1.36 4.00", "N -0.39 1.65 3.46", "C -0.99 2.90 3.95", "C -0.06 4.11 3.94", "H 0.24 0.69 5.96", "H 0.85 2.33 5.95", "H 1.98 0.98 5.85", "H 1.67 2.08 3.62", "H 1.26 0.39 3.61", "H -1.86 3.12 3.32", "H -1.37 2.75 4.97", "H 0.70 4.06 4.71", "H 0.43 4.23 2.97", "H -0.65 5.01 4.12"], "nearest_atoms_of_the_slab": ["W 0.00 0.00 0.00", "W -1.83 1.99 0.01", "O -2.29 -2.89 1.05", "O 1.22 1.49 1.09", "O -0.70 3.48 1.07", "O -4.19 -0.77 1.03", "W -4.25 0.97 -0.09", "W -2.43 -1.08 0.03", "O 2.87 -0.73 1.09", "O -5.88 1.32 1.07", "W -0.60 -3.13 -0.07", "W 1.82 -2.02 -0.09", "O -0.44 -4.85 1.07", "O -2.61 5.42 1.07", "W -3.63 4.13 -0.12", "W 0.87 3.05 -0.12", "W -5.12 -2.07 -0.16", "W -0.95 5.09 -0.10", "W 2.71 1.00 -0.09", "W 1.44 6.18 -0.14"]}}, "as_the_other_functionals_relaxed_it": {"rev-vdW-DF2": {"lattice_longer_by_percent": 0.3, "bond_from_its_Si_to_W_ang": 2.58}, "vdW-DF2": {"lattice_longer_by_percent": 2.7, "bond_from_its_Si_to_W_ang": 2.72}}, "orbital_levels_from_the_vacuum_eV": {"about": "An empty level within 1.2 eV of the vacuum is left out.", "r²SCAN+rVV10": {"free_adsorbate": {"highest_filled": -4.99}}}, "runs_below": "They are those on the slab with its adsorbate, and any that ran out of memory. The references' had like inputs, and are left out with their warnings. The first steps were stopped after six on purpose, which the DFT code can call a failure.", "run_times": ["relaxations with a learned potential, and not DFT (141 atoms): 41 s on one shared H100.", "search for poses with the learned potential PET-MAD-S 1.6.0 and D3 (141 atoms): 2,742 s on 16 vCPUs (AMD EPYC).", "run in the DFT code that needed more memory, 11 runs: 183 to 403 s each on 8 vCPUs (AMD EPYC, Intel Xeon).", "r²SCAN+rVV10 first steps from several poses in the DFT code, 4 runs (141 atoms): 604 to 3,600 s each on 16 vCPUs (AMD EPYC, Intel Xeon).", "r²SCAN+rVV10 relaxation, 5 runs (141 atoms): 155 to 6,375 s each on 16 vCPUs (AMD EPYC, Intel Xeon).", "r²SCAN+rVV10 single point, 4 runs (141 atoms): 289 to 963 s each on 32 vCPUs (AMD EPYC, Intel Xeon).", "rev-vdW-DF2 relaxation, 2 runs (141 atoms): 1,060 to 1,639 s each on 16 vCPUs (AMD EPYC, Intel Xeon).", "rev-vdW-DF2 single point, 2 runs (141 atoms): 154 to 158 s each on 32 vCPUs (Intel Xeon).", "vdW-DF2 relaxation, 2 runs (141 atoms): 1,135 to 1,152 s each on 16 vCPUs (AMD EPYC).", "vdW-DF2 single point, 2 runs (141 atoms): 95 to 201 s each on 32 vCPUs (AMD EPYC, Intel Xeon)."]}